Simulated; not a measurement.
{"formula": "CsAcNb2O7", "space_group": "P4/mmm", "property": "Bader charges", "method": {"name": "r²SCAN, with Bader's analysis of the density", "program": "our DFT code", "known_error": "In our tests on over 100 crystals, our DFT code's and VASP's mean charges of an element differed by 0.01 e in the median, and by about 0.3 e at most, in perchlorates, where our DFT code's match a calculation with all the electrons."}, "notes": ["Sites are numbered by element in the order of the structure's list, and are given only where an element's atoms differ by 0.05 e or more.", "A Bader charge is not an oxidation state: in a salt it's usually smaller, and in an alloy it also counts how the atoms share the space.", "Our own script averages the atoms' charges, and gives any maximum of the density on a bond between two like atoms of a non-metal or metalloid to those atoms.", "The values leave out spin–orbit coupling.", "The remaining notes are on the crystal's structure and ground state.", "The gap in r²SCAN is typically 20 to 30% too narrow, by our tests."], "structure": {"cell": {"a": 3.925, "c": 11.438}, "sites": [["Cs", "1a", 0, 0, 0], ["Ac", "1b", 0, 0, 0.5], ["Nb", "2h", 0.5, 0.5, 0.2959], ["O", "1d", 0.5, 0.5, 0.5], ["O", "2h", 0.5, 0.5, 0.1414], ["O", "4i", 0, 0.5, 0.3312]], "relaxed_in": "r²SCAN", "starting_structure": "a calculated one, made by putting other elements into a structure from the Materials Project or the Crystallography Open Database and relaxing it with the learned potential PET-OMat"}, "values": {"mean_charges_e": {"Cs": 0.9, "Ac": 2.31, "Nb": 2.83, "O": -1.27}, "charges_of_unlike_sites_e": {"O1": -1.44, "O2": -1.11, "O3": -1.3}, "mean_basin_volumes_Å3": {"Cs": 34.6, "Ac": 19.5, "Nb": 9.4, "O": 14.8}}, "ground_state": {"method": "r²SCAN", "program": "our DFT code", "energy_above_hull_meV_per_atom": 0, "magnetic_order": "none"}, "run_times": {"this_property": ["Our DFT code, r²SCAN single point with Bader charges (11 atoms, 256 k-points): 28 s on 4 vCPUs (Intel Xeon)."]}}